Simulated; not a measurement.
{"title": "A matched pair for the selective deposition of Mo: MoCl₅, with aniline as the inhibitor, on WC(0001) and on SiO₂", "precursor": "MoCl₅ [molybdenum pentachloride]", "inhibitor": "aniline", "series": ["Selective deposition: MoCl₅ [molybdenum pentachloride], after aniline, on two surfaces. The first is each member in turn, and the second is amorphous SiO₂ with 4.1 OH per nm²"], "method": "Plane-wave PAW DFT, on periodic slabs. Learned potentials quenched any glass and proposed the poses and paths, and r²SCAN+rVV10 refined the lowest, so it gives the structures, bond lengths and charges. The other functionals' energies are single points on those structures, with hybrids only where the slab has a gap. A lower pose or path may exist, and only a few sorts of first reaction were searched. On a layer those were up to three sorts at what is left of the surface, and one attack on the inhibitor.", "known_errors": "Such calculations failed our test of whether they predict a measured selectivity. A kinetic rule, which we fixed beforehand, turned their energies into a call of growth on one surface, on the other, or with no selectivity. It was right for 22 of 50 published cases (44%), where always saying “no selectivity” is right for 25. Of the 25 selective cases it got 6 and had 3 backwards, and it called 9 of the other 25 selective. Where all the functionals agreed it was right for 19 of 38. On 24 further cases it got 11, as does that same guess. This tests the slabs, the energies and that rule together, and says nothing of any one energy's accuracy. The simpler comparisons of rates that are given here weren't tested themselves, and neither they nor the methods' agreement should be read as a forecast of whether or where a film grows. Each surface is one small, ideal patch, which is taken to stay as it is. A rate is that of the most reactive site that was found, however scarce, so a face with few such sites can seem as reactive as one with many. Steps, grain boundaries, dirt, later reactions, the precursor's decomposition in the gas and the growth of nuclei are left out, so a ratio of first steps' rates isn't a film's selectivity. This method's transition states missed our check against measurements: r²SCAN+rVV10 put 18 of 19, mostly of small molecules on silicon and metals, lower against the gas than experiments do, and was off by 0.38 eV on average (76% of their mean size, or 3.7 decades in a rate at 250 °C), and rev-vdW-DF2 by 0.30 eV (59%). A second check judged r²SCAN+rVV10's mean errors by pass marks that we fixed beforehand. Its measurements are mostly of small molecules, and its desorptions mostly of weakly bound ones, near 200 K. The 55 free-energy barriers to desorption from metals were 22% off, mostly too high, which passes, but is no better than guessing one value for all (rev-vdW-DF2 was 30% off, mostly too low, and misses). Without Au and Ag r²SCAN+rVV10's error is 32%, which would miss. The 31 on bare oxides and graphite were 18% off, which passes (rev-vdW-DF2 was 29% off, and misses). The 20 prefactors of desorption were 1.5 decades off, mostly too high, which only just passes, but is no better than guessing one value for all. The 16 free-energy barriers to a first reaction on metals were 26% off, mostly too low, which misses (rev-vdW-DF2 was 26% off, mostly too low, and misses). The 14 free-energy barriers to a layer's decomposition on metals were 51% off, mostly too high, which misses, and is no better than guessing one value for all (rev-vdW-DF2 was 50% off, and misses). The worst was four times too high, in a perfect layer that left its fragments no free site, and 3 more layers gave no value. The 10 chances that a precursor reacts at a collision were 4.2 decades off, too high in 8, which misses, and is no better than guessing one value for all (rev-vdW-DF2 was 4.0 decades off, too high in 8, and misses). About half of those references are our estimates from the dose that saturates a face, whereas the calculation is for its best site. The 12 chances that H₂ or CH₄ reacts at a collision with a metal were 1.6 decades off, too high in 12, which passes (rev-vdW-DF2 was 1.0 decades off, too high in 10, and passes). The 43 full layers' densities were 27% off, which misses. On metals the outcome was right for 42 of 43 molecules that react on heating, and 18 of 27 that leave whole, which misses. Another 5 of its slowest cases hadn't ended. No rate was checked for a precursor of Mo, Ru or Hf, on a native oxide, or for any precursor on a layer. The SiO₂ slab isn't in its lowest form. The values here count from the slab as it was prepared, unless they say otherwise.", "definitions": "Energies are electronic ones, in eV, with no zero-point term. A binding energy, a top and a reaction energy count from the surface and the molecule apart, and are negative where they lie lower. A reaction's top is its highest saddle, or what stands in for one, and its products may lie higher still. Its barrier is that top above the whole molecule's bound state, as it's given. No barrier was searched between that state and the gas or a path's start, so the desorption barrier is taken as the binding's size. A reaction's values are those of the site where its path was followed, and its product may lie lower at another. A table of the fastest reaction's rates takes each method's own fastest at each temperature. But on a layer each reaction's way in from the gas was followed too, and gives the top where it's the harder step. A star marks what is bound to the surface, and ·H a molecule or ligand that has taken up a hydrogen.", "rates": {"about": "Rates are by transition-state theory, from each named method's energies on r²SCAN+rVV10's structures, with a value for each temperature. The spread is the range of the methods' logarithms. rev-vdW-DF2 and optB88-vdW are close kin, so their agreement shows little. Gases are ideal, with their translation, rigid rotation, symmetry number and spin. Calculated vibrations are r²SCAN+rVV10's harmonic ones, of the whole molecule and of the surface's light atoms that it engages. A small imaginary one counts as real, and any under 50 cm⁻¹ is raised to that. Vibrations from the clean face are r²SCAN+rVV10's harmonic ones for the same sort of state without the inhibitor, so they leave out any entropy that crowding takes. Estimated vibrations come from a rule of ours, which turns a gas's rigid motions into soft vibrations and is fitted to calculated ones, so their prefactors are only typical ones. On 919 calculated states, most of them outside that fit, it misses the free energy's thermal part by 12% on average (about 13-fold in a rate at 280 °C), and by far more with bulky ligands, so it's shifted to match a like calculated state where there is one. Every site is taken to cover 0.2 nm², to match the calculated one, to ignore its neighbours and to trap each molecule that strikes it while it's empty. Desorption follows from that by detailed balance. “At once” marks a constant over kT/h, about 10¹³ s⁻¹, where this theory fails and no spread is given. A reaction's rate is how fast an unreacted site is converted for good, if that were its only reaction. A product can fall back until its by-product leaves, or until a further step uses it up, which is assumed to take a second. Only the time that a site spends unreacted is counted, so a rate can exceed that step's. A reaction with no barrier, whose product lies below the bound molecule, is taken straight from the gas, with no wait as that molecule, so its rate is an upper limit. An H atom that splits off an arriving molecule on a metal is assumed not to return. The rate includes the wait for a molecule, so it can't exceed the collisions, and methods that all reach that limit may still differ on the barrier. Tunnelling, other conformers and a weakly bound molecule's free gliding are left out, so the spread isn't the whole error. These are single steps on an ideal face, and not rates of growth.", "celsius": [250, 400, 550], "pressures_Pa": {"precursor": 10, "inhibitor": 100}}, "surfaces": {"WC(0001)": {"is": "bare WC(0001), ending in W", "work_function_eV": {"r²SCAN+rVV10": 5.17}}, "SiO₂": {"is": "amorphous SiO₂ with 4.1 OH per nm²", "note": "This is one patch of 1.5 nm² of one glass, whose sites differ from each other and from other patches'. It has strained small rings, and hollows about 5 Å deep.", "slab's_band_edges_from_the_vacuum_eV": {"r²SCAN+rVV10": {"highest_filled": -8.15, "lowest_empty": -1.93}, "HSE06-D3(BJ)": {"highest_filled": -9.09, "lowest_empty": -1.75}}}}, "precursor_on_the_clean_surfaces": {"WC(0001)": {"cell": "0.88 nm², 84 atoms before the gas, 3×3 k-points and 510 eV", "doubts": ["Some of these results are doubtful; see the notes after them."], "whole_molecule": {"held_by": "8 bonds between its Cl and the face's W", "shortest_distances_Å": {"its Cl to the face's W": 2.47}, "its_most_stretched_bond": "Mo–Cl, by 27%", "bader_charge_of_the_bound_molecule_e": -1.83, "binding_energy_eV": {"r²SCAN+rVV10": -6.48, "rev-vdW-DF2": -5.95, "optB88-vdW": -5.84, "spread": "0.64 eV (10%)"}, "vibrations": "calculated", "desorption": {"log10_prefactor_per_second_at_400_C": 18.5, "log10_rate_constant_per_second": {"r²SCAN+rVV10": [-42.5, -28.9, -20.3], "rev-vdW-DF2": [-37.5, -25.0, -17.1], "optB88-vdW": [-36.4, -24.2, -16.4], "spread": [6.1, 4.7, 3.9]}}}, "fastest_reaction_by_r²SCAN+rVV10_at_400_C": {"equation": "MoCl₅ → MoCl₄* + Cl*", "doubts": ["Some of these results are doubtful; see the notes after them."], "sort": "scission of its Mo–Cl bond", "bader_charge_of_the_gas's_atoms_at_its_end_e": -2.1, "vibrations": "calculated", "notes_on_the_results": {"doubts": ["No barrier was found on the path to its product, so its rate is an upper limit.", "Its reaction energy is that of a lower form of the product, to which no way was calculated."]}}, "notes_on_the_results": {"doubts": ["The bound molecule has a bond far longer than in the gas (Mo–Cl, by 27%), so it's only loosely called whole.", "The search for poses also met a reacted state (MoCl₅ → MoCl₃* + Cl* + Cl*) at about -7.3 eV in r²SCAN+rVV10, below the bound molecule and every product on the surface that is given. No path to it is given, so the molecule may be held more firmly than these values and rates suggest."]}}, "SiO₂": {"cell": "1.45 nm², 101 atoms before the gas, 1×1 k-points and 540 eV", "whole_molecule": {"held_by": "1 bond between its Mo and the face's O and 1 hydrogen bond between its Cl and the face's H", "shortest_distances_Å": {"its Mo to the face's O": 2.28, "its Cl to the face's H": 2.11}, "bader_charge_of_the_bound_molecule_e": -0.04, "binding_energy_eV": {"r²SCAN+rVV10": -1.08, "rev-vdW-DF2": -0.9, "optB88-vdW": -1.18, "HSE06-D3(BJ)": -1.15, "spread": "0.28 eV (26%)"}, "vibrations": "calculated", "desorption": {"log10_prefactor_per_second_at_400_C": 17.6, "log10_rate_constant_per_second": {"r²SCAN+rVV10": [8.3, 10.4, 11.7], "rev-vdW-DF2": [10.0, 11.7, 12.8], "optB88-vdW": [7.4, 9.7, 11.1], "HSE06-D3(BJ)": [7.6, 9.9, 11.3], "spread": [2.6, 2.0, 1.7]}}}, "fastest_reaction_by_r²SCAN+rVV10_at_400_C": {"equation": "O–H* + MoCl₅ → O–MoCl₄* + HCl", "doubts": ["Some of these results are doubtful; see the notes after them."], "sort": "exchange of its Cl with the face's O–H", "lengths_at_its_top_Å": {"O–H, parting": 1.83, "H–Cl, forming": 1.31, "Mo–O, forming": 1.96}, "reaction_energy_with_the_by_product_in_the_gas_eV": {"r²SCAN+rVV10": -0.2, "rev-vdW-DF2": -0.15, "optB88-vdW": -0.4, "HSE06-D3(BJ)": -0.35, "spread": "0.25 eV (125%)"}, "the_same_with_the_product_settled_to_a_lower_form_which_the_rates_do_not_use_eV": {"r²SCAN+rVV10": -0.67, "rev-vdW-DF2": -0.5, "optB88-vdW": -0.65, "HSE06-D3(BJ)": -0.72, "spread": "0.22 eV (33%)"}, "desorption_barrier_of_the_by_product_eV": {"r²SCAN+rVV10": 0.34, "rev-vdW-DF2": 0.31, "optB88-vdW": 0.4, "HSE06-D3(BJ)": 0.37, "spread": "0.09 eV (26%)"}, "vibrations": "calculated", "log10_prefactor_per_second_at_400_C": 13.3, "notes_on_the_results": {"doubts": ["Another proposed path, which might be lower, came to nothing in DFT."]}}, "other_reactions": [{"equation": "MoCl₅ → MoCl₄* + Cl*", "no_result": "DFT followed it, but its top, its product or its rate was unsound, so its values are left out. As calculated it wasn't clearly faster than those that are given, though it might be."}]}}, "inhibitor_on_the_clean_surfaces": {"WC(0001)": {"cell": "0.88 nm², 84 atoms before the gas, 3×3 k-points and 510 eV", "whole_molecule": {"held_by": "7 bonds between its C and the face's W and 1 bond between its N and the face's W", "shortest_distances_Å": {"its C to the face's W": 2.21, "its N to the face's W": 2.29}, "its_most_stretched_bond": "C–C, by 5%", "bader_charge_of_the_bound_molecule_e": -1.01, "binding_energy_eV": {"r²SCAN+rVV10": -3.31, "rev-vdW-DF2": -3.13, "optB88-vdW": -2.92, "spread": "0.39 eV (12%)"}, "vibrations": "calculated", "desorption": {"log10_prefactor_per_second_at_400_C": 19.1, "log10_rate_constant_per_second": {"r²SCAN+rVV10": [-12.4, -5.4, -0.9], "rev-vdW-DF2": [-10.7, -4.0, 0.2], "optB88-vdW": [-8.6, -2.4, 1.5], "spread": [3.8, 3.0, 2.4]}}}, "fastest_reaction_by_r²SCAN+rVV10_at_400_C": {"equation": "aniline → NHPh* + H*, by N–H scission", "doubts": ["Some of these results are doubtful; see the notes after them."], "sort": "scission of its N–H bond", "lengths_at_its_top_Å": {"N–H, parting": 1.42}, "bader_charge_of_the_gas's_atoms_at_its_end_e": -1.82, "vibrations": "calculated", "log10_prefactor_per_second_at_400_C": 13.5, "notes_on_the_results": {"doubts": ["By r²SCAN+rVV10 at 400 °C its H could return within a second, so its rate holds only if that H is carried off."]}}, "other_reactions": [{"equation": "aniline → C₆H₆N* + H*, by C–H scission", "doubts": ["Some of these results are doubtful; see the notes after them."], "notes_on_the_results": {"doubts": ["Its reaction energy is that of a lower form of the product, to which no way was calculated."]}}]}, "SiO₂": {"cell": "1.45 nm², 101 atoms before the gas, 1×1 k-points and 540 eV", "whole_molecule": {"held_by": "1 hydrogen bond between its N and the face's H", "shortest_distances_Å": {"its N to the face's H": 1.73}, "bader_charge_of_the_bound_molecule_e": 0.11, "binding_energy_eV": {"r²SCAN+rVV10": -1.13, "rev-vdW-DF2": -1.03, "optB88-vdW": -1.3, "HSE06-D3(BJ)": -1.16, "ωB97M-V": -1.17, "spread": "0.27 eV (24%)"}, "vibrations": "calculated", "desorption": {"log10_prefactor_per_second_at_400_C": 17.1, "log10_rate_constant_per_second": {"r²SCAN+rVV10": [7.5, 9.6, 11.0], "rev-vdW-DF2": [8.5, 10.4, 11.6], "optB88-vdW": [5.8, 8.4, 9.9], "HSE06-D3(BJ)": [7.2, 9.4, 10.8], "ωB97M-V": [7.1, 9.4, 10.8], "spread": [2.7, 2.0, 1.7]}}}, "fastest_reaction_by_r²SCAN+rVV10_at_400_C": {"equation": "OH* + aniline → NHPh* + H₂O", "doubts": ["Some of these results are doubtful; see the notes after them."], "sort": "condensation of its N–H with the face's O–H group", "lengths_at_its_top_Å": {"N–H, parting": 1.34, "O–H, parting": 1.34, "Si–N, forming": 1.85, "H–O, forming": 1.18}, "desorption_barrier_of_the_by_product_eV": {"r²SCAN+rVV10": 0.5, "rev-vdW-DF2": 0.38, "optB88-vdW": 0.46, "HSE06-D3(BJ)": 0.39, "ωB97M-V": 0.47, "spread": "0.12 eV (24%)"}, "vibrations": "calculated", "log10_prefactor_per_second_at_400_C": 11.8, "notes_on_the_results": {"doubts": ["An approximate top stands in for its transition state, so its rate is rough.", "Its top is a saddle that a separate search of ours found, and wasn't converged again here."]}}, "other_reactions": [{"equation": "aniline → NHPh* + H*, by N–H scission, opening one of the face's Si–O bonds", "r²SCAN+rVV10": {"reaction_energy_eV": -0.46}, "notes_on_the_results": {"doubts": ["At 400 °C its product mostly falls back."]}}]}}, "inhibitor_layers": {"WC(0001)": {"form": "a layer of C₆H₆N from aniline, held by C–W and N–W bonds (aniline → C₆H₆N* + ½ H₂)", "doubts": ["Some of these results are doubtful; see the notes after them."], "molecules_in_the_cell": 3, "molecules_per_nm2": 3.4, "height_Å": 4.4, "bonds_to_the_face": {"N–W": {"for_each_molecule": 0.7, "mean_Å": 2.32}, "C–W": {"for_each_molecule": 6.7, "mean_Å": 2.35}}, "share_of_the_face_hidden_from_above": 0.97, "widest_opening_from_above_Å": 0.6, "widest_opening_with_one_missing_Å": 3.8, "energy_of_adding_the_first_eV": {"r²SCAN+rVV10": -2.32, "rev-vdW-DF2": -2.15, "optB88-vdW": -1.93, "spread": "0.39 eV (17%)"}, "notes_on_the_results": {"doubts": ["By r²SCAN+rVV10's rates aniline → C₆H₆N* + ½ H₂ (by scission of its N–H bond) is likelier than this form, but left much more of the face open in the potential's search."]}}, "SiO₂": {"form": "a layer of C₆H₆N from aniline, held by N–Si bonds, in place of some of the face's OH (aniline + OH* → C₆H₆N* + H₂O)", "molecules_in_the_cell": 5, "molecules_per_nm2": 3.4, "height_Å": 3.9, "bonds_to_the_face": {"N–Si": {"mean_Å": 1.7}}, "hydrogen_bonds": {"the face's O–H to its N": {"for_each_molecule": 0.2, "mean_Å": 1.78}, "its N–H to the face's O": {"for_each_molecule": 0.2, "mean_Å": 2.17}}, "share_of_the_face_hidden_from_above": 0.81, "widest_opening_from_above_Å": 3.2, "widest_opening_with_one_missing_Å": 4.3, "energy_of_adding_the_first_eV": {"r²SCAN+rVV10": 0.11, "rev-vdW-DF2": 0.12, "optB88-vdW": -0.07, "HSE06-D3(BJ)": -0.05, "ωB97M-V": 0.0, "spread": "0.19 eV (173%)"}, "notes_on_the_results": {"doubts": ["By r²SCAN+rVV10 this form wouldn't be taken up in 100 s at 100 Pa and then stay for a second, between 100 and 300 °C, so the layer may not form.", "At 200 °C, with the inhibitor at 100 Pa and what it gives off at 0.1 Pa, this layer's free energy is about 0.4 eV a cell above that of a layer of 1 molecule, by r²SCAN+rVV10 and a lone molecule's thermal terms. So it would fill only with more of the inhibitor, or less of that gas."]}}}, "precursor_on_a_full_layer": {"SiO₂": "It wasn't calculated, since this layer isn't shown to stay at any of these temperatures, by any of the methods."}, "precursor_on_a_layer_with_one_molecule_missing": {"WC(0001)": {"cell": "0.88 nm², with 110 atoms in the slab and its layer, 2×2 k-points and a cutoff of 510 eV", "not_searched": ["No further reaction was searched, since in the learned potential the precursor reacts freely with the face itself."], "whole_molecule": {"held_by": "bonding of its Cl to the face's W and hydrogen bonding of its Cl to an inhibitor's H", "shortest_distances_Å": {"its Cl to the face's W": 2.5}, "height_of_its_Mo_above_the_undisturbed_layer's_highest_heavy_atom_Å": 0.5, "bader_charge_of_the_bound_molecule_e": -1.49, "binding_energy_eV": {"r²SCAN+rVV10": -4.12, "rev-vdW-DF2": -3.47, "optB88-vdW": -3.6, "spread": "0.65 eV (16%)"}, "vibrations": "estimated", "desorption": {"log10_prefactor_per_second_at_400_C": 19.0, "log10_rate_constant_per_second": {"r²SCAN+rVV10": [-19.3, -10.7, -5.3], "rev-vdW-DF2": [-13.1, -5.9, -1.4], "optB88-vdW": [-14.3, -6.8, -2.1], "spread": [6.2, 4.8, 3.9]}}}}, "SiO₂": "It wasn't calculated, since this layer isn't shown to stay at any of these temperatures, by any of the methods."}, "run_times": {"about": "Measured hours of all the calculations that this pair draws on, most of which other records share. A card is a GPU.", "programs": ["dft", "dft", "PET-MAD-S 1.6.0", "simple-dftd3 1.7"], "r²SCAN+rVV10": {"core_hours": 626.21}, "rev-vdW-DF2": {"core_hours": 51.46}, "optB88-vdW": {"core_hours": 51.07}, "HSE06-D3(BJ)": {"core_hours": 4.04, "card_hours": 0.14}, "ωB97M-V": {"core_hours": 6.77, "card_hours": 0.16}, "searches, and other runs": {"core_hours": 242.64, "card_hours": 0.17}}}